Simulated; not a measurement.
{"formula": "Zn2SnSiN4", "space_group": "I-4", "property": "Mössbauer parameters", "of": {"nucleus": "119Sn"}, "method": {"name": "r²SCAN", "program": "dft", "known_error": "In our tests its isomer shifts missed 27 measured ones by 0.12 mm/s on average, and its splittings were typically a quarter off, and too large for tin(II)."}, "notes": ["The parameters are for atoms at rest. Velocities are for the γ ray of 23.87 keV. The splitting has the sign of eQVzz, for the excited level's tabulated quadrupole moment Q of −132 mb (Stone, IAEA, INDC(NDS)-0833, 2021).", "The isomer shift is against CaSnO₃ or SnO₂, from the density at the nucleus by a straight line that is fitted to the measured shifts of 27 sites. How well it ranks similar crystals hasn't been tested.", "Spin–orbit coupling is left out, which can move the gradients at and beside Sn. In our tests it moved some heavy elements' by next to nothing, and Bi's in Bi₂Se₃ by over half.", "The remaining notes are on the crystal's structure and ground state.", "The gap in r²SCAN is typically 20 to 30% too narrow, by our tests."], "structure": {"cell": {"a": 4.589, "c": 8.936}, "sites": [["Zn", "2a", 0, 0, 0], ["Zn", "2c", 0, 0.5, 0.25], ["Sn", "2b", 0, 0, 0.5], ["Si", "2d", 0, 0.5, 0.75], ["N", "8g", 0.2197, 0.2762, 0.8626]], "relaxed_in": "r²SCAN", "starting_structure": "a calculated one from the Open Quantum Materials Database"}, "values": {"sites": {"Sn": {"isomer_shift_mm_per_s": 0.94, "quadrupole_splitting_mm_per_s": 0.35, "Vzz_1e21_V_per_m2": -4.25, "asymmetry": 0, "Vzz_axis": "along c"}}}, "ground_state": {"method": "r²SCAN", "program": "dft", "energy_above_hull_meV_per_atom": 26, "magnetic_order": "none"}, "notes_on_the_results": {"notes": ["By Löwdin's projections, Sn's valence shell holds 0.98 s and 1.79 p electrons, of which the p orbital along the axis of Vzz holds 0.60 electrons, and the two across it 0.60 each on average. These counts move charge from anions to cations, so they compare only between sites with like neighbours, and to about 0.03 electron. In our tests an imbalance of under 0.2 electron followed the gradient poorly. In a few test crystals an s electron was worth about +3.6 mm/s of shift, and a p electron −0.4."]}, "run_times": {"this_property": ["r²SCAN single point with electric field gradients (8 atoms, 432 k-points): 13 s on 4 vCPUs (AMD EPYC).", "r²SCAN single point (8 atoms, 432 k-points): 14 s on 4 vCPUs (AMD EPYC).", "Together these used 1.8 vCPU-minutes."]}}